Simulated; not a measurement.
{"material": "amorphous SiO₂/largely crystalline HfO₂ with an oxide layer of 50% Ba and 50% In", "family": "dipole layers between amorphous silica and largely crystalline hafnia", "design": {"dopant": "In", "codopant": "Ba", "share": 50}, "added_cations_1e14_per_cm2": {"Ba": 3.63, "In": 3.63}, "method": "Learned potentials made this structure. NEP89 quenched the two films, and PET-MAD relaxed them, and then, with every mass set to 25 u, melted the middle of the stack at 5000 K, held it at 3200 K for 4.5 ps, cooled it to 1400 K in 9 ps and then to 100 K, and relaxed it. r²SCAN at 500 eV (PAW, Γ point, dipole correction) then relaxed it for up to 12 steps, towards 0.12 eV/Å. Atoms tagged 0 stayed where the potentials put them, and those tagged 2 moved as one body. The undoped stacks' and crystalline oxides' values were calculated beforehand in the DFT code, with the same PAW files. A threshold shift is the vacuum step of a blank, which is the same stack with a layer of HfO₂, less this stack's.", "check_against_measurements": "This method missed its check: for six elements, differences between mean shifts were 0.32 V off, where 0.25 was allowed and predicting no change gives 0.44. That supports a large change's direction, and not its size. The other quantities are unchecked. No measured shift was compared for Ba. No measured shift was compared for In.", "limits": "There is no silicon channel, gate metal or fixed charge, and the layer was put at the interface by hand. The potentials have no explicit long-range electrostatics. PET-MAD's energies favour large dipoles more than r²SCAN's do, so it probably exaggerates differences between layers. The slab's free faces can set its gap. The melt's height is fixed by an assumed volume for each oxide, which the added thickness mostly repeats.", "note": "This is one small glass. Its step scatters from glass to glass by 0.6 to 1.2 V, depending on the layer, so only the mean of many is a prediction. A state's shares are as the DFT code divides it among the atoms, and another division would give other shares.", "zero_of_the_shifts": "The blank only adds HfO₂ to HfO₂, which should shift nothing, yet its vacuum step lies 0.26 ± 0.05 V from that of the stack with no layer, for an unknown cause. So the zero of these shifts is unsure by about that much, and those from the blank were mostly more negative than the measured ones.", "threshold_shift_of_all_cells_V": {"mean": -0.942, "standard_error": 0.076, "cells": 127, "mean_from_the_stack_with_no_layer": -0.672}, "r2SCAN": {"vacuum_step_hafnia_less_silica_eV": -0.011, "slab_gap_eV": 3.193, "highest_filled_state_shares": {"Si": 0.0, "O": 0.95, "Hf": 0.05, "In": 0.0, "Ba": 0.0}, "lowest_empty_state_shares": {"Si": 0.05, "O": 0.56, "Hf": 0.02, "In": 0.34, "Ba": 0.03}, "threshold_shift_V": -1.855, "largest_force_left_eV_per_angstrom": 0.101, "dopants": {"Ba": {"effective_coordination_number": 6.45, "oxygen_bond_angstrom": 2.721, "share_of_its_oxygens_on_Si": 0.73, "share_of_its_oxygens_on_Hf": 0.27}, "In": {"effective_coordination_number": 4.51, "oxygen_bond_angstrom": 2.093, "share_of_its_oxygens_on_Si": 0.76, "share_of_its_oxygens_on_Hf": 0.24}}, "Si_O_Si_bridges": 40, "oxygens_on_one_Si": 16, "O_O_bonds": 0}, "structure_from_the_learned_potentials": {"cell_angstrom": [10.5, 10.5, 29.0], "elements": "Si O O O O Si O Si O O O O O O O O Si O O O O Si Si O Si Si Si Si O O O O O O O O O Si O O O Si Si O O O Si O Si Si Si Si O O Si O O O O O O O Si Si O O Si Si O Si O O O O O O O Hf O O O O O O Hf Hf Hf Hf Hf Hf Hf O O Hf Hf Hf Hf Hf Hf Hf Hf Hf Hf O O O O O Hf O O O Hf O O Hf O O O O O O O O O O O O O Hf O O Hf O O O O O Hf O O O O O O O O O In In O Ba O O Ba Ba Ba O O In O In", "tags": "000001100110010111111111100010001000000110111110011101001001010011111110221112121112121112222121111112212212211121221112221222122211222211122112111111111111111111", "positions_angstrom": [[9.438, 1.567, 7.208], [3.667, 6.087, 7.367], [10.252, 8.343, 5.587], [7.912, 2.169, 7.361], [0.241, 3.894, 8.489], [10.499, 8.899, 11.741], [3.738, 6.142, 18.188], [0.986, 3.529, 7.116], [6.335, 0.138, 7.122], [5.642, 7.757, 11.574], [5.864, 0.454, 11.169], [3.45, 8.221, 8.891], [4.907, 9.695, 5.23], [1.08, 2.061, 10.688], [9.073, 8.654, 8.087], [2.371, 3.831, 12.114], [1.986, 5.441, 11.954], [5.479, 3.029, 11.558], [1.001, 5.477, 10.6], [0.053, 0.574, 13.926], [1.417, 8.694, 12.413], [6.456, 6.931, 10.491], [6.419, 0.814, 15.306], [9.254, 8.688, 12.761], [10.277, 5.001, 9.627], [6.342, 1.71, 7.478], [2.511, 9.424, 8.3], [1.383, 8.343, 5.791], [10.224, 10.407, 10.998], [2.467, 2.821, 7.238], [5.47, 8.047, 7.171], [5.261, 2.635, 6.661], [7.718, 3.385, 12.66], [9.355, 0.16, 6.427], [1.267, 4.969, 6.442], [10.402, 2.577, 6.352], [9.43, 6.233, 8.827], [3.481, 10.419, 5.642], [10.253, 1.352, 8.602], [1.797, 10.278, 9.459], [5.509, 6.504, 9.241], [2.72, 5.62, 6.121], [1.652, 0.836, 14.269], [0.26, 6.087, 18.115], [5.848, 1.981, 9.028], [6.094, 1.856, 13.995], [2.409, 2.323, 11.587], [7.583, 8.795, 5.842], [6.082, 9.27, 6.307], [5.252, 1.766, 10.527], [6.113, 3.176, 13.029], [9.152, 7.704, 9.352], [2.229, 6.995, 5.357], [9.195, 4.346, 10.682], [9.071, 9.065, 6.498], [2.196, 9.582, 5.072], [7.993, 0.46, 15.211], [1.453, 8.596, 7.397], [3.56, 4.339, 5.454], [7.711, 7.824, 10.049], [3.37, 10.364, 7.283], [10.326, 8.002, 10.401], [4.518, 7.212, 8.18], [3.714, 2.834, 6.141], [5.533, 4.471, 13.797], [6.96, 5.576, 11.305], [5.474, 8.267, 15.03], [8.268, 4.778, 11.944], [2.446, 1.348, 12.889], [0.556, 0.775, 9.883], [3.594, 1.764, 10.589], [3.457, 1.497, 5.211], [0.218, 9.808, 21.901], [3.722, 2.034, 22.11], [8.933, 5.946, 19.831], [5.443, 7.6, 16.455], [5.668, 0.603, 19.648], [7.221, 0.562, 23.49], [5.394, 3.376, 20.231], [7.217, 9.808, 21.903], [2.398, 9.983, 14.7], [8.99, 6.778, 16.125], [2.015, 3.388, 20.279], [5.469, 6.969, 23.921], [7.166, 4.791, 19.796], [3.72, 0.561, 23.489], [9.106, 2.406, 18.478], [7.244, 9.801, 19.82], [1.994, 7.357, 18.271], [1.969, 8.4, 22.386], [8.97, 3.153, 22.406], [8.968, 4.527, 23.875], [1.97, 1.712, 23.925], [8.981, 7.247, 18.176], [5.47, 8.399, 22.386], [0.138, 9.943, 19.659], [1.962, 2.113, 18.645], [5.272, 2.159, 18.468], [5.403, 7.364, 18.462], [3.707, 4.824, 19.774], [3.645, 9.985, 19.74], [7.218, 5.819, 23.5], [3.719, 5.819, 23.5], [5.435, 8.63, 20.222], [8.968, 6.968, 23.921], [5.468, 9.773, 23.853], [9.014, 8.681, 20.276], [1.967, 4.527, 23.875], [5.47, 3.151, 22.407], [3.592, 0.932, 18.275], [5.469, 5.919, 20.03], [1.81, 0.675, 20.014], [0.219, 5.818, 23.499], [0.376, 3.493, 18.349], [3.717, 4.559, 21.921], [0.22, 0.562, 23.489], [0.214, 0.977, 17.947], [7.164, 3.256, 18.382], [1.852, 7.154, 16.248], [0.218, 4.56, 21.919], [5.469, 4.527, 23.874], [7.22, 4.561, 21.92], [1.9, 8.683, 20.14], [0.22, 2.037, 22.11], [8.972, 9.772, 23.854], [1.968, 6.968, 23.919], [3.685, 8.661, 18.286], [3.719, 7.282, 22.104], [0.218, 7.282, 22.102], [8.97, 8.398, 22.386], [7.296, 8.58, 18.263], [9.023, 3.438, 20.241], [1.971, 3.151, 22.406], [8.97, 1.711, 23.928], [7.219, 7.282, 22.103], [7.221, 2.037, 22.111], [9.048, 2.911, 16.487], [7.105, 6.013, 18.109], [0.256, 4.91, 19.816], [5.472, 1.711, 23.928], [1.97, 9.774, 23.854], [1.981, 5.969, 19.963], [8.724, 0.649, 19.445], [3.714, 9.807, 21.901], [0.106, 8.628, 18.168], [3.365, 6.208, 11.65], [6.613, 7.439, 14.163], [1.508, 1.984, 15.448], [2.03, 7.944, 14.384], [8.674, 7.348, 14.196], [8.915, 5.574, 13.167], [7.113, 4.648, 16.008], [1.426, 5.979, 13.4], [5.938, 1.597, 16.614], [3.828, 9.517, 11.851], [0.783, 4.782, 15.785], [8.127, 0.54, 12.492], [5.647, 9.901, 14.935], [3.639, 3.429, 18.234], [4.998, 6.258, 12.888], [4.16, 7.824, 14.1], [9.944, 1.183, 15.813]]}, "structure_after_r2SCAN": {"cell_angstrom": [10.5, 10.5, 29.0], "elements": "Si O O O O Si O Si O O O O O O O O Si O O O O Si Si O Si Si Si Si O O O O O O O O O Si O O O Si Si O O O Si O Si Si Si Si O O Si O O O O O O O Si Si O O Si Si O Si O O O O O O O Hf O O O O O O Hf Hf Hf Hf Hf Hf Hf O O Hf Hf Hf Hf Hf Hf Hf Hf Hf Hf O O O O O Hf O O O Hf O O Hf O O O O O O O O O O O O O Hf O O Hf O O O O O Hf O O O O O O O O O In In O Ba O O Ba Ba Ba O O In O In", "tags": "000001100110010111111111100010001000000110111110011101001001010011111110221112121112121112222121111112212212211121221112221222122211222211122112111111111111111111", "positions_angstrom": [[9.438, 1.567, 7.208], [3.667, 6.087, 7.367], [10.252, 8.343, 5.587], [7.912, 2.169, 7.361], [0.241, 3.894, 8.489], [10.404, 8.98, 11.689], [3.289, 6.237, 17.872], [0.986, 3.529, 7.116], [6.335, 0.138, 7.122], [5.554, 7.829, 11.443], [5.84, 0.468, 11.109], [3.45, 8.221, 8.891], [4.907, 9.695, 5.23], [1.078, 2.047, 10.724], [9.073, 8.654, 8.087], [2.387, 3.921, 11.997], [1.96, 5.513, 11.808], [5.574, 3.094, 11.385], [0.953, 5.501, 10.503], [0.017, 0.853, 13.752], [1.326, 8.852, 12.352], [6.426, 6.984, 10.439], [6.238, 0.782, 15.059], [9.138, 8.875, 12.689], [10.228, 4.99, 9.605], [6.342, 1.71, 7.478], [2.511, 9.424, 8.3], [1.383, 8.343, 5.791], [10.144, 10.43, 10.876], [2.467, 2.821, 7.238], [5.47, 8.047, 7.171], [5.261, 2.635, 6.661], [7.643, 3.569, 12.738], [9.355, 0.16, 6.427], [1.267, 4.969, 6.442], [10.402, 2.577, 6.352], [9.43, 6.233, 8.827], [3.481, 10.419, 5.642], [10.253, 1.352, 8.602], [1.816, 10.301, 9.451], [5.529, 6.474, 9.185], [2.72, 5.62, 6.121], [1.581, 0.992, 14.307], [-0.184, 6.21, 17.858], [5.822, 1.981, 8.99], [5.965, 1.894, 13.803], [2.404, 2.385, 11.607], [7.583, 8.795, 5.842], [6.082, 9.27, 6.307], [5.234, 1.785, 10.481], [6.017, 3.261, 12.922], [9.135, 7.7, 9.347], [2.229, 6.995, 5.357], [9.15, 4.342, 10.677], [9.071, 9.065, 6.498], [2.196, 9.582, 5.072], [7.801, 0.362, 14.928], [1.453, 8.596, 7.397], [3.56, 4.339, 5.454], [7.688, 7.865, 10.009], [3.37, 10.364, 7.283], [10.283, 7.995, 10.414], [4.518, 7.212, 8.18], [3.714, 2.834, 6.141], [5.275, 4.5, 13.615], [6.934, 5.647, 11.257], [5.234, 8.291, 14.782], [8.237, 4.887, 11.923], [2.472, 1.525, 12.982], [0.571, 0.794, 9.867], [3.585, 1.797, 10.617], [3.457, 1.497, 5.211], [-0.236, 9.875, 21.52], [3.268, 2.101, 21.728], [8.508, 6.011, 19.572], [5.055, 7.607, 16.172], [5.196, 0.709, 19.333], [6.767, 0.629, 23.109], [4.956, 3.441, 19.85], [6.763, 9.874, 21.522], [2.231, 10.092, 14.704], [8.611, 6.888, 15.943], [1.583, 3.443, 19.844], [5.015, 7.035, 23.54], [6.729, 4.88, 19.462], [3.266, 0.627, 23.108], [8.64, 2.496, 18.108], [6.78, 9.927, 19.452], [1.55, 7.449, 18.039], [1.515, 8.466, 22.005], [8.516, 3.219, 22.024], [8.514, 4.593, 23.494], [1.517, 1.779, 23.544], [8.544, 7.394, 18.012], [5.016, 8.465, 22.004], [-0.297, 10.063, 19.298], [1.555, 2.194, 18.112], [4.863, 2.24, 18.101], [4.957, 7.447, 18.177], [3.262, 4.872, 19.406], [3.212, 10.107, 19.363], [6.765, 5.885, 23.119], [3.265, 5.886, 23.119], [5.0, 8.724, 19.863], [8.515, 7.034, 23.54], [5.014, 9.84, 23.472], [8.553, 8.74, 19.864], [1.513, 4.593, 23.493], [5.016, 3.217, 22.025], [3.211, 1.021, 17.866], [5.014, 5.988, 19.704], [1.393, 0.766, 19.534], [-0.235, 5.885, 23.118], [-0.086, 3.577, 17.94], [3.263, 4.625, 21.54], [-0.234, 0.629, 23.108], [-0.259, 1.04, 17.609], [6.733, 3.394, 17.994], [1.396, 7.233, 16.006], [-0.236, 4.627, 21.538], [5.015, 4.594, 23.493], [6.766, 4.627, 21.538], [1.45, 8.771, 19.793], [-0.234, 2.104, 21.729], [8.518, 9.838, 23.473], [1.514, 7.035, 23.538], [3.246, 8.758, 17.946], [3.266, 7.349, 21.723], [-0.236, 7.348, 21.721], [8.516, 8.464, 22.005], [6.835, 8.729, 17.895], [8.577, 3.503, 19.861], [1.517, 3.218, 22.025], [8.516, 1.777, 23.546], [6.765, 7.348, 21.722], [6.767, 2.103, 21.73], [8.634, 2.955, 16.082], [6.702, 6.172, 17.858], [-0.166, 4.951, 19.462], [5.018, 1.778, 23.547], [1.516, 9.84, 23.473], [1.552, 6.036, 19.659], [8.27, 0.756, 19.103], [3.261, 9.874, 21.52], [-0.312, 8.756, 17.827], [3.3, 6.27, 11.361], [6.389, 7.418, 13.982], [1.355, 2.053, 15.566], [1.861, 8.068, 14.267], [8.456, 7.551, 14.065], [8.924, 5.775, 13.054], [6.821, 4.869, 15.747], [1.415, 6.067, 13.224], [5.73, 1.47, 16.397], [3.767, 9.622, 11.806], [0.33, 4.95, 15.497], [8.128, 0.789, 12.3], [5.436, 9.908, 14.617], [3.251, 3.519, 17.811], [4.82, 6.301, 12.702], [3.936, 7.888, 13.836], [9.645, 1.236, 15.575]]}, "run_times": ["melt and quench of 2 cells with the learned potential PET-MAD, 64 runs (162 atoms): 2,210 to 11,181 s each on 4 vCPUs (AMD EPYC, Intel Xeon).", "r²SCAN relaxation, 127 runs (162 atoms): 112 to 1,257 s each on 16 vCPUs (AMD EPYC, Intel Xeon).", "HSE06 single point, 4 runs (162 atoms): 539 to 985 s each on 16 vCPUs (AMD EPYC, Intel Xeon)."]}